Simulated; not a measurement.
{"formula": "C8H24InPSi2", "space_group": "P-1", "property": "electric field gradients and quadrupole couplings", "method": {"name": "r²SCAN+rVV10", "program": "dft", "known_error": "In our tests on 74 crystals, 83 quadrupole couplings of various elements lay typically 10% from the measured ones, and within 25% four times in five, though small ones can be far off."}, "notes": ["The gradients are for atoms at rest. Vzz is the tensor's principal value of largest size. A coupling is the size of eQVzz/h, for the isotope's tabulated quadrupole moment Q (Stone, IAEA, INDC(NDS)-0833, 2021). A site's number counts its element's sites in the structure's order.", "Spin–orbit coupling is left out, which can move the gradients at and beside In. In our tests it moved some heavy elements' by next to nothing, and Bi's in Bi₂Se₃ by over half.", "Our tests had no ²H. Where water or a CH₃, NH₃ or NH₄ group turns, a measured coupling is an average, and can be far smaller.", "The remaining notes are on the crystal's structure and ground state.", "In a crystal of molecules, the gap in r²SCAN+rVV10 was typically 35 to 45% narrower than by G₀W₀ in our tests."], "caution": "Some of these results are doubtful; see the notes after them.", "values": {"sites": {"In": {"Vzz_1e21_V_per_m2": -26.4, "asymmetry": 0.83, "Vzz_axis": "at 31° to its shortest bond (to C)", "isotope": "115In", "quadrupole_coupling_size_MHz": 493, "highest_NQR_line_MHz": 77.3}, "Si1": {"Vzz_1e21_V_per_m2": 3.73, "asymmetry": 0.06}, "Si2": {"Vzz_1e21_V_per_m2": 3.71, "asymmetry": 0.14}, "C1": {"Vzz_1e21_V_per_m2": -0.95, "asymmetry": 0.11}, "C2": {"Vzz_1e21_V_per_m2": -0.5, "asymmetry": 0.35}, "C3": {"Vzz_1e21_V_per_m2": -0.94, "asymmetry": 0.24}, "C4": {"Vzz_1e21_V_per_m2": -1.04, "asymmetry": 0.15}, "C5": {"Vzz_1e21_V_per_m2": -0.58, "asymmetry": 0.34}, "C6": {"Vzz_1e21_V_per_m2": -1.04, "asymmetry": 0.09}, "C7": {"Vzz_1e21_V_per_m2": -0.95, "asymmetry": 0.45}, "C8": {"Vzz_1e21_V_per_m2": -0.82, "asymmetry": 0.25}, "P": {"Vzz_1e21_V_per_m2": 2.13, "asymmetry": 0.97}, "H1": {"Vzz_1e21_V_per_m2": 2.88, "asymmetry": 0.03, "isotope": "2H", "quadrupole_coupling_size_MHz": 0.199, "highest_NQR_line_MHz": 0.151}, "H2": {"Vzz_1e21_V_per_m2": 2.86, "asymmetry": 0.03, "isotope": "2H", "quadrupole_coupling_size_MHz": 0.198, "highest_NQR_line_MHz": 0.15}, "H3": {"Vzz_1e21_V_per_m2": 2.93, "asymmetry": 0.04, "isotope": "2H", "quadrupole_coupling_size_MHz": 0.202, "highest_NQR_line_MHz": 0.154}, "H4": {"Vzz_1e21_V_per_m2": 2.9, "asymmetry": 0.03, "isotope": "2H", "quadrupole_coupling_size_MHz": 0.2, "highest_NQR_line_MHz": 0.152}, "H5": {"Vzz_1e21_V_per_m2": 2.94, "asymmetry": 0.05, "isotope": "2H", "quadrupole_coupling_size_MHz": 0.203, "highest_NQR_line_MHz": 0.155}, "H6": {"Vzz_1e21_V_per_m2": 2.9, "asymmetry": 0.03, "isotope": "2H", "quadrupole_coupling_size_MHz": 0.2, "highest_NQR_line_MHz": 0.152}, "H7": {"Vzz_1e21_V_per_m2": 2.88, "asymmetry": 0.03, "isotope": "2H", "quadrupole_coupling_size_MHz": 0.199, "highest_NQR_line_MHz": 0.151}, "H8": {"Vzz_1e21_V_per_m2": 2.82, "asymmetry": 0.03, "isotope": "2H", "quadrupole_coupling_size_MHz": 0.195, "highest_NQR_line_MHz": 0.148}, "H9": {"Vzz_1e21_V_per_m2": 2.88, "asymmetry": 0.02, "isotope": "2H", "quadrupole_coupling_size_MHz": 0.199, "highest_NQR_line_MHz": 0.151}, "H10": {"Vzz_1e21_V_per_m2": 2.95, "asymmetry": 0.05, "isotope": "2H", "quadrupole_coupling_size_MHz": 0.204, "highest_NQR_line_MHz": 0.156}, "H11": {"Vzz_1e21_V_per_m2": 2.85, "asymmetry": 0.03, "isotope": "2H", "quadrupole_coupling_size_MHz": 0.197, "highest_NQR_line_MHz": 0.149}, "H12": {"Vzz_1e21_V_per_m2": 2.91, "asymmetry": 0.05, "isotope": "2H", "quadrupole_coupling_size_MHz": 0.201, "highest_NQR_line_MHz": 0.153}, "H13": {"Vzz_1e21_V_per_m2": 2.94, "asymmetry": 0.05, "isotope": "2H", "quadrupole_coupling_size_MHz": 0.203, "highest_NQR_line_MHz": 0.155}, "H14": {"Vzz_1e21_V_per_m2": 2.88, "asymmetry": 0.03, "isotope": "2H", "quadrupole_coupling_size_MHz": 0.199, "highest_NQR_line_MHz": 0.151}, "H15": {"Vzz_1e21_V_per_m2": 2.89, "asymmetry": 0.02, "isotope": "2H", "quadrupole_coupling_size_MHz": 0.2, "highest_NQR_line_MHz": 0.151}, "H16": {"Vzz_1e21_V_per_m2": 2.85, "asymmetry": 0.02, "isotope": "2H", "quadrupole_coupling_size_MHz": 0.197, "highest_NQR_line_MHz": 0.149}, "H17": {"Vzz_1e21_V_per_m2": 2.83, "asymmetry": 0.03, "isotope": "2H", "quadrupole_coupling_size_MHz": 0.195, "highest_NQR_line_MHz": 0.148}, "H18": {"Vzz_1e21_V_per_m2": 2.93, "asymmetry": 0.05, "isotope": "2H", "quadrupole_coupling_size_MHz": 0.203, "highest_NQR_line_MHz": 0.155}, "H19": {"Vzz_1e21_V_per_m2": 2.87, "asymmetry": 0.03, "isotope": "2H", "quadrupole_coupling_size_MHz": 0.199, "highest_NQR_line_MHz": 0.15}, "H20": {"Vzz_1e21_V_per_m2": 2.84, "asymmetry": 0.02, "isotope": "2H", "quadrupole_coupling_size_MHz": 0.196, "highest_NQR_line_MHz": 0.148}, "H21": {"Vzz_1e21_V_per_m2": 2.86, "asymmetry": 0.03, "isotope": "2H", "quadrupole_coupling_size_MHz": 0.198, "highest_NQR_line_MHz": 0.15}, "H22": {"Vzz_1e21_V_per_m2": 2.86, "asymmetry": 0.03, "isotope": "2H", "quadrupole_coupling_size_MHz": 0.198, "highest_NQR_line_MHz": 0.15}, "H23": {"Vzz_1e21_V_per_m2": 2.86, "asymmetry": 0.02, "isotope": "2H", "quadrupole_coupling_size_MHz": 0.197, "highest_NQR_line_MHz": 0.149}, "H24": {"Vzz_1e21_V_per_m2": 2.82, "asymmetry": 0.02, "isotope": "2H", "quadrupole_coupling_size_MHz": 0.195, "highest_NQR_line_MHz": 0.147}}}, "structure": {"cell": {"a": 9.098, "b": 9.261, "c": 9.454, "alpha": 77.65, "beta": 83.03, "gamma": 65.6}, "sites": [["In", "2i", 0.0471, 0.1569, 0.0701], ["Si", "2i", 0.1862, 0.1203, 0.6519], ["Si", "2i", 0.2479, 0.6872, 0.2508], ["C", "2i", 0.117, 0.1587, 0.4632], ["C", "2i", 0.133, 0.6214, 0.8672], ["C", "2i", 0.2502, 0.2833, 0.6695], ["C", "2i", 0.2258, 0.4902, 0.2926], ["C", "2i", 0.2993, 0.1178, 0.0788], ["C", "2i", 0.318, 0.7205, 0.4147], ["C", "2i", 0.3619, 0.9213, 0.6902], ["C", "2i", 0.4003, 0.6863, 0.0991], ["P", "2i", 0.0103, 0.887, 0.1809], ["H", "2i", 0.0187, 0.2774, 0.4371], ["H", "2i", 0.0757, 0.0687, 0.4462], ["H", "2i", 0.0681, 0.557, 0.837], ["H", "2i", 0.1516, 0.4025, 0.6496], ["H", "2i", 0.2099, 0.5437, 0.9565], ["H", "2i", 0.1464, 0.4838, 0.3879], ["H", "2i", 0.1759, 0.4708, 0.2024], ["H", "2i", 0.2165, 0.1569, 0.3849], ["H", "2i", 0.2352, 0.7193, 0.5083], ["H", "2i", 0.21, 0.6438, 0.7748], ["H", "2i", 0.2934, 0.2656, 0.7773], ["H", "2i", 0.3067, 0.2327, 0.078], ["H", "2i", 0.3529, 0.0348, 0.1774], ["H", "2i", 0.3303, 0.8357, 0.3941], ["H", "2i", 0.3309, 0.8214, 0.6821], ["H", "2i", 0.3483, 0.284, 0.5903], ["H", "2i", 0.3435, 0.3901, 0.3146], ["H", "2i", 0.3701, 0.068, -0.0139], ["H", "2i", 0.3657, 0.6699, -0.001], ["H", "2i", 0.4059, 0.8996, 0.7984], ["H", "2i", 0.4192, 0.7981, 0.0768], ["H", "2i", 0.4366, 0.6253, 0.4433], ["H", "2i", 0.4619, 0.9193, 0.6122], ["H", "2i", 0.4838, 0.4127, 0.8703]], "relaxed_in": "r²SCAN+rVV10", "starting_structure": "a calculated one from the Materials Project"}, "ground_state": {"method": "r²SCAN+rVV10", "program": "dft", "energy_above_hull_meV_per_atom": 72, "magnetic_order": "none"}, "notes_on_the_results": {"notes": ["By Löwdin's projections, In's p orbital along the axis of Vzz holds 0.56 electrons, and the two across it 0.46 each on average. These counts move charge from anions to cations, so they compare only between sites with like neighbours, and to about 0.03 electron. In our tests an imbalance of under 0.2 electron followed the gradient poorly.", "Where the asymmetry is near 1, Vzz's sign and axis say little."]}, "run_times": {"this_property": ["r²SCAN+rVV10 single point with electric field gradients (72 atoms, 4×4×4 k-mesh): 23 s on 16 vCPUs (AMD EPYC).", "r²SCAN+rVV10 single point (72 atoms, 4×4×4 k-mesh): 47 s on 16 vCPUs (AMD EPYC).", "Together these used 19 vCPU-minutes."]}}